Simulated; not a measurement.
{"formula": "Hf2AlSi", "space_group": "Amm2", "property": "relaxed structure and formation energy", "method": {"name": "r²SCAN", "program": "dft", "known_error": "On alloys and other crystals with few anions or none in our tests, it missed measured formation enthalpies by 0.05 eV per atom and volumes by 1.5% on average. Its competing phases and elements may have used any of our builds. Put on one zero, their energies agreed within 0.13 meV per atom in nine of ten, but about one magnetic run in fifty ended in another state."}, "notes": ["A learned potential took the relaxation's first steps, and DFT finished it. No distortion of lower symmetry was looked for, except any that an order of spins or orbitals brings, so the crystal may be unstable against one.", "The values with spin–orbit coupling rest on a further run, with no atom moved. All the others leave it out.", "The hull is built from a list of measured and predicted phases of these elements, in the same method. Most of those were relaxed by a learned potential and then loosely by DFT, which in a few left the potential's cell as it was.", "In our tests the cohesive energies of 22 transition metals missed by 0.4 eV per atom on average, and a compound carries its elements' errors in proportion.", "The states at the Fermi level are averaged over about 0.1 eV.", "A label such as Hf1 counts that element's sites, in the structure's order.", "The formation energy is relative to hcp Hf, fcc Al and diamond Si.", "Our list of phases has no other structure of this formula, so none was compared.", "The relaxed crystal is itself among the listed phases, one from the Materials Project."], "values": {"formation_energy_eV_per_atom": -0.667, "energy_above_hull_meV_per_atom": 51, "cohesive_energy_eV_per_atom": 5.91, "band_gap_eV": 0.0, "states_at_fermi_level_per_eV_per_atom": 0.47, "unenhanced_sommerfeld_coefficient_mJ_per_K2_per_mol_of_atoms": 1.1, "density_g_per_cm3": 9.52, "volume_Å3_per_atom": 17.97, "magnetic_order": "none", "formation_energy_with_spin_orbit_eV_per_atom": -0.669, "band_gap_with_spin_orbit_eV": 0.0, "states_at_fermi_level_with_spin_orbit_per_eV_per_atom": 0.48, "dimensions_of_bonding": 3, "is_polar": true, "nearest_neighbours_Å": {"Al–Si": 2.47, "Hf–Si": 2.76}, "neighbours": {"Hf1": "4 Si at 2.76 Å, 3 Al (1 at 2.77 and 2 at 2.94 Å) and 10 Hf at 3.37 to 3.81 Å", "Hf2": "3 Si (1 at 2.76 and 2 at 2.95 Å), 4 Al at 2.77 Å and 10 Hf at 3.37 to 3.81 Å", "Al": "2 Si at 2.47 Å (101° apart) and 7 Hf (5 at 2.77 and 2 at 2.94 Å)", "Si": "2 Al at 2.47 Å (101° apart) and 7 Hf (5 at 2.76 and 2 at 2.95 Å)"}, "shortest_distances_of_other_pairs_Å": {"Al–Al": 3.75, "Si–Si": 3.75}, "lowest_mixture_of_other_formulas": [{"formula": "Hf3Si2", "space_group": "P4/mbm", "share_of_atoms": 0.625, "formation_energy_eV_per_atom": -0.843, "structure_is_from": "the Materials Project"}, {"formula": "HfAl2", "space_group": "P6_3/mmc", "share_of_atoms": 0.375, "formation_energy_eV_per_atom": -0.512, "structure_is_from": "the Materials Project"}], "energy_above_that_mixture_meV_per_atom": 51}, "structure": {"cell": {"a": 3.81, "b": 3.746, "c": 10.069}, "sites": [["Hf", "2a", 0, 0, 0], ["Hf", "2b", 0.5, 0, 0.2956], ["Al", "2a", 0, 0, 0.7249], ["Si", "2b", 0.5, 0, 0.5694]], "relaxed_in": "r²SCAN", "before_relaxation": {"source": "a calculated one from the Materials Project", "space_group": "Amm2", "cell": {"a": 3.828, "b": 3.78, "c": 10.085}, "sites": [["Hf", "2a", 0, 0, 0], ["Hf", "2b", 0.5, 0, 0.2928], ["Al", "2a", 0, 0, 0.7245], ["Si", "2b", 0.5, 0, 0.5674]]}}, "notes_on_the_results": {"notes": ["No lower state came from starting with parallel spins."]}, "run_times": {"relaxation_and_ground_state": ["r²SCAN single point, 4 runs (4 atoms): from 8 s (480 k-points, light settings) to 26 s (120 k-points, spin-polarised) on 4 vCPUs, summing to 64 s.", "r²SCAN relaxation, 2 runs (4 atoms, 6 steps): 58 s (560 k-points) and 1.8 min (2,880 k-points) on 4 vCPUs.", "r²SCAN single point with band energies (4 atoms, 672 k-points, bands at 491 k-points): 19 s on 4 vCPUs (Intel Xeon 6975P-C).", "r²SCAN single point with density of states (4 atoms, 1,944 k-points): 49 s on 4 vCPUs (Intel Xeon Platinum 8488C).", "r²SCAN+SOC single point with density of states (4 atoms, 1,944 k-points): 41 s on 4 vCPUs (AMD EPYC 9R45).", "Together these used 23 vCPU-minutes."]}}